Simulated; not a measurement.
{"material": "C49-TiSi₂ on N-terminated diamond(001)", "family": "contacts to diamond", "design": {"semiconductor": "diamond", "face": "(001)", "contact": "C49-TiSi2", "termination": "N"}, "name": "C49-TiSi₂ on N-terminated diamond(001)", "semiconductor": "diamond", "semiconductor_face": "(001)", "contact": "C49-TiSi2", "contact_structure": "C49", "contact_space_group": "Cmcm", "spin": "none, so any magnetic order is left out", "terminating_element": "N", "segregated_element": null, "method": "Periodic cells of alternating semiconductor and contact, each with two interfaces and its own orientation of the contact, which takes the strain. The learned potential PET-MAD chose each cell's endings and arrangement. Our DFT code then relaxed all but the semiconductor's middle in r²SCAN (PAW, 480 eV). A barrier joins r²SCAN's Fermi level to the bulk's HSE06 band edges through the electrostatic potential in that middle, with spin–orbit coupling in the valence edge. It and the interface energy are means of the cell's two interfaces. The interface energy is against the bulk semiconductor and the strained contact, whose strain energy is the learned potential's, at the chemical potentials given, which are in the middle of any range that is left free, and against the pure element for any added atoms. That with no reservoir has each cell at the potentials that favour it least, of those that the two crystals allow. A relaxation has settled once its forces are under 0.12 eV/Å and the next step promises under 0.03 eV, or once they are under 0.35 eV/Å and two steps have gained under 0.03 eV.", "check_against_measurements": {"summary": "This method failed its comparison with measurements on such contacts. Against published hole barriers of 38 contacts on bare or terminated diamond, it was 0.62 eV off (root mean square), and 0.31 eV too high on average. The difference between two contacts or terminations was 0.66 eV off, which ties with the 0.67 eV of predicting none. Compounds and interface energies are unchecked. That comparison came before terminated faces were made to keep their order, and a rerun of most of those cases was no better. The calculated gap is 5.30 eV, against a measured 5.47 (as quoted by Baumann and Nemanich, Journal of Applied Physics 83, 2072, 1998). So these values are this method's, and aren't known to be a real contact's.", "properties": {}}, "notes": ["with one cell, the barrier is that of the arrangement found, and another search could give a different one", "every interface is clean and at 0 K; the search lets the outer 3 to 4 Å of each crystal mix, which for a reactive metal can take up most or all of the contact, as that may be only 11 Å thick", "the search is short and can miss the lowest arrangement, and the barriers have no image lowering or band bending", "the k-mesh is shifted to leave out the zone's centre, so states at a band's very edge aren't sampled; a negative barrier means that the Fermi level lies in the band, and its size is rough", "VASP supplied the band edges' small steps from the k-mesh to the true extrema, and the spin–orbit shift", "each face has one terminating atom for each of its outer atoms, and the search favoured arrangements that keep that layer on it under the contact"], "electron_barrier_eV": 2.87, "hole_barrier_eV": 2.43, "hse06_band_gap_eV": 5.3, "interface_energy_J_per_m2": 2.17, "interface_energy_with_no_reservoir_J_per_m2": 2.69, "values_are": "means over the cells", "cells_without_a_result": 0, "barrier_standard_error_eV": 0.17, "barrier_standard_error_is": "from the 0.17 eV by which such a contact's cells usually scatter", "chemical_potentials_against_the_elements_eV": {"C": 0.0, "Ti": -0.83, "Si": -0.41}, "cells": [{"contact_face": "(010)", "contact_strains_percent": [1.0, -0.1], "area_angstrom2": 25.4, "formula": "C72N8Si20Ti12", "electron_barrier_eV": 2.87, "hole_barrier_eV": 2.43, "interface_energy_J_per_m2": 2.17, "k_mesh": [6, 6, 1], "largest_force_eV_per_angstrom": 0.341, "relaxation_settled": true, "thickest_mixed_layer_angstrom": 0.0, "contact_atoms": 32, "contact_atoms_over_3.6_angstrom_from_the_semiconductors": 28, "structure_from_the_learned_potential": {"lattice_angstrom": [[5.035, 0.0, 0.0], [0.0, 5.035, 0.0], [0.007, 1.27, 37.006]], "species": ["Si", "Si", "Si", "Si", "Ti", "Ti", "N", "N", "N", "N", "C", "C", "C", "C", "C", "C", "C", "C", "C", "C", "C", "C", "C", "C", "C", "C", "C", "C", "C", "C", "C", "C", "C", "C", "C", "C", "C", "C", "C", "C", "C", "C", "C", "C", "C", "C", "C", "C", "C", "C", "C", "C", "C", "C", "C", "C", "C", "C", "C", "C", "C", "C", "C", "C", "C", "C", "C", "C", "C", "C", "C", "C", "C", "C", "C", "C", "C", "C", "C", "C", "C", "C", "N", "N", "N", "N", "Ti", "Ti", "Si", "Si", "Si", "Si", "Ti", "Ti", "Si", "Si", "Si", "Si", "Ti", "Ti", "Si", "Si", "Si", "Si", "Ti", "Ti", "Si", "Si", "Si", "Si", "Ti", "Ti"], "cartesian_positions_angstrom": [[3.786, 2.504, -11.299], [1.268, 5.021, -11.3], [1.269, 2.505, -11.292], [3.787, 5.023, -11.293], [0.008, 1.25, -9.174], [2.526, 3.77, -9.173], [1.262, -0.006, -7.986], [3.776, -0.006, -7.987], [3.776, 2.508, -7.995], [1.265, 2.506, -7.993], [2.519, 2.48, -7.124], [5.034, 4.994, -7.129], [2.518, 0.024, -7.123], [5.036, 2.549, -7.133], [-0.001, 1.256, -6.24], [2.512, 3.767, -6.234], [2.516, 1.251, -6.224], [-0.004, 3.771, -6.224], [1.253, 1.255, -5.345], [3.77, 3.775, -5.347], [1.256, 3.774, -5.343], [3.779, 1.253, -5.347], [1.259, 2.514, -4.45], [3.777, 2.513, -4.453], [3.777, 5.031, -4.453], [1.259, 5.032, -4.454], [2.518, 2.518, -3.561], [2.518, 0.0, -3.561], [0.0, 2.518, -3.561], [0.0, 0.0, -3.561], [2.518, 3.777, -2.67], [2.518, 1.259, -2.67], [0.0, 3.777, -2.67], [0.0, 1.259, -2.67], [3.777, 1.259, -1.78], [3.777, 3.777, -1.78], [1.259, 1.259, -1.78], [1.259, 3.777, -1.78], [3.777, 2.518, -0.89], [3.777, 5.036, -0.89], [1.259, 2.518, -0.89], [1.259, 5.036, -0.89], [0.0, 0.0, 0.0], [0.0, 2.518, 0.0], [2.518, 0.0, 0.0], [2.518, 2.518, 0.0], [0.0, 1.259, 0.89], [0.0, 3.777, 0.89], [2.518, 1.259, 0.89], [2.518, 3.777, 0.89], [1.259, 3.777, 1.78], [1.259, 1.259, 1.78], [3.777, 3.777, 1.78], [3.777, 1.259, 1.78], [1.259, 0.0, 2.67], [1.259, 2.518, 2.67], [3.777, 0.0, 2.67], [3.777, 2.518, 2.67], [2.518, 2.518, 3.561], [2.518, 0.0, 3.561], [5.036, 2.518, 3.561], [5.036, 0.0, 3.561], [0.0, 3.779, 4.448], [2.516, 3.779, 4.45], [-0.007, 1.254, 4.45], [2.523, 1.258, 4.449], [1.256, 3.785, 5.335], [3.775, 1.264, 5.342], [1.259, 1.26, 5.334], [3.777, 3.775, 5.336], [3.781, 5.038, 6.232], [1.255, 5.04, 6.234], [1.258, 2.523, 6.223], [3.77, 2.518, 6.237], [2.518, 5.044, 7.11], [5.037, 2.524, 7.108], [2.509, 2.521, 7.12], [5.037, 5.041, 7.126], [2.513, 1.228, 8.02], [2.517, 3.817, 8.013], [5.037, 1.301, 8.015], [5.033, 3.746, 8.016], [1.26, 3.787, 8.876], [3.774, 3.791, 8.876], [1.256, 1.265, 8.876], [3.777, 1.259, 8.871], [0.011, 5.04, 10.061], [2.53, 2.522, 10.057], [3.794, 3.772, 12.186], [1.277, 1.255, 12.186], [3.793, 1.257, 12.194], [1.276, 3.773, 12.193], [0.016, 2.514, 14.159], [2.533, 5.032, 14.159], [0.014, 5.032, 14.782], [2.532, 2.514, 14.782], [3.791, 3.774, 16.367], [1.273, 1.256, 16.367], [3.79, 1.256, 16.964], [1.272, 3.773, 16.964], [2.533, 5.034, 18.938], [0.015, 2.516, 18.938], [0.016, 5.035, 18.959], [2.533, 2.518, 18.959], [3.792, 3.773, 20.932], [1.274, 1.256, 20.932], [3.791, 1.256, 21.54], [1.273, 3.774, 21.54], [2.532, 5.034, 23.125], [0.014, 2.516, 23.125], [2.532, 2.516, 23.738], [0.014, 5.033, 23.738]]}, "structure_relaxed_in_r2scan": {"lattice_angstrom": [[5.035, 0.0, 0.0], [0.0, 5.035, 0.0], [0.002, 1.25, 36.972]], "species": ["Si", "Si", "Si", "Si", "Ti", "Ti", "N", "N", "N", "N", "C", "C", "C", "C", "C", "C", "C", "C", "C", "C", "C", "C", "C", "C", "C", "C", "C", "C", "C", "C", "C", "C", "C", "C", "C", "C", "C", "C", "C", "C", "C", "C", "C", "C", "C", "C", "C", "C", "C", "C", "C", "C", "C", "C", "C", "C", "C", "C", "C", "C", "C", "C", "C", "C", "C", "C", "C", "C", "C", "C", "C", "C", "C", "C", "C", "C", "C", "C", "C", "C", "C", "C", "N", "N", "N", "N", "Ti", "Ti", "Si", "Si", "Si", "Si", "Ti", "Ti", "Si", "Si", "Si", "Si", "Ti", "Ti", "Si", "Si", "Si", "Si", "Ti", "Ti", "Si", "Si", "Si", "Si", "Ti", "Ti"], "cartesian_positions_angstrom": [[3.78, 2.524, -11.283], [1.263, 5.042, -11.282], [1.263, 2.524, -11.286], [3.78, 5.042, -11.285], [0.005, 1.267, -9.229], [2.522, 3.783, -9.229], [1.264, 0.009, -7.986], [3.78, 0.007, -7.991], [3.78, 2.525, -7.982], [1.262, 2.525, -7.983], [2.521, 2.492, -7.124], [5.039, 5.009, -7.132], [2.523, 0.04, -7.126], [5.038, 2.556, -7.126], [0.002, 1.261, -6.24], [2.514, 3.785, -6.237], [2.516, 1.265, -6.221], [-0.002, 3.785, -6.226], [1.256, 1.264, -5.339], [3.773, 3.779, -5.343], [1.256, 3.777, -5.343], [3.781, 1.263, -5.343], [1.26, 2.522, -4.449], [3.775, 2.521, -4.451], [3.776, 5.039, -4.451], [1.26, 5.037, -4.452], [2.518, 2.518, -3.561], [2.518, 0.0, -3.561], [0.0, 2.518, -3.561], [0.0, 0.0, -3.561], [2.518, 3.777, -2.67], [2.518, 1.259, -2.67], [0.0, 3.777, -2.67], [0.0, 1.259, -2.67], [3.777, 1.259, -1.78], [3.777, 3.777, -1.78], [1.259, 1.259, -1.78], [1.259, 3.777, -1.78], [3.777, 2.518, -0.89], [3.777, 5.036, -0.89], [1.259, 2.518, -0.89], [1.259, 5.036, -0.89], [0.0, 0.0, 0.0], [0.0, 2.518, 0.0], [2.518, 0.0, 0.0], [2.518, 2.518, 0.0], [0.0, 1.259, 0.89], [0.0, 3.777, 0.89], [2.518, 1.259, 0.89], [2.518, 3.777, 0.89], [1.259, 3.777, 1.78], [1.259, 1.259, 1.78], [3.777, 3.777, 1.78], [3.777, 1.259, 1.78], [1.259, 0.0, 2.67], [1.259, 2.518, 2.67], [3.777, 0.0, 2.67], [3.777, 2.518, 2.67], [2.518, 2.518, 3.561], [2.518, 0.0, 3.561], [5.036, 2.518, 3.561], [5.036, 0.0, 3.561], [-0.008, 3.778, 4.455], [2.52, 3.778, 4.451], [-0.004, 1.257, 4.451], [2.52, 1.258, 4.452], [1.258, 3.774, 5.339], [3.777, 1.256, 5.347], [1.256, 1.254, 5.334], [3.772, 3.775, 5.352], [3.776, 5.034, 6.243], [1.258, 5.035, 6.228], [1.257, 2.512, 6.226], [3.774, 2.515, 6.241], [2.512, 5.029, 7.114], [5.038, 2.512, 7.113], [2.511, 2.52, 7.128], [5.039, 5.034, 7.129], [2.519, 1.222, 8.012], [2.519, 3.809, 8.02], [5.034, 1.289, 8.016], [5.035, 3.739, 8.013], [1.258, 3.771, 8.87], [3.779, 3.771, 8.875], [1.26, 1.255, 8.873], [3.776, 1.254, 8.874], [0.005, 5.032, 10.117], [2.521, 2.514, 10.117], [3.78, 3.773, 12.174], [1.263, 1.255, 12.174], [3.781, 1.255, 12.171], [1.263, 3.773, 12.172], [0.004, 2.514, 14.177], [2.522, 5.032, 14.177], [0.004, 5.032, 14.757], [2.522, 2.514, 14.757], [3.781, 3.773, 16.346], [1.263, 1.256, 16.346], [3.781, 1.256, 16.947], [1.263, 3.773, 16.947], [2.522, 5.032, 18.926], [0.005, 2.515, 18.926], [0.005, 5.032, 18.935], [2.523, 2.515, 18.935], [3.782, 3.774, 20.914], [1.264, 1.256, 20.914], [3.782, 1.256, 21.515], [1.264, 3.774, 21.515], [2.523, 5.033, 23.104], [0.005, 2.515, 23.104], [2.523, 2.515, 23.684], [0.005, 5.033, 23.684]]}}], "notes_on_the_results": {"notes": ["the search could add or remove atoms at the chemical potentials given, as if from a reservoir, and the interface energy includes what that gained; had the two crystals been their only source, with pure elements left over, the same cells would give 2.69 J/m², or less if those elements reacted in turn"]}, "run_times": ["structure search with the learned potential PET-MAD (112 atoms): 1,529 s on 16 vCPUs (AMD EPYC).", "r²SCAN relaxation in our DFT code (112 atoms): 364 s on 16 vCPUs (Intel Xeon).", "r²SCAN single point in our DFT code (112 atoms): 351 s on 16 vCPUs (Intel Xeon)."]}